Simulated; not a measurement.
{"formula": "LaTaN2S", "space_group": "P4mm", "property": "refractive index and optical absorption", "method": {"name": "r²SCAN by independent particles, moved to HSE06's gap, without excitons, local fields, phonons or spin–orbit coupling", "program": "dft", "known_error": "In our tests on 54 crystals with direct gaps over 1.2 eV, it missed the refractive index measured below the gap by 3% on average, while Abbe numbers were about a quarter too high, and absorption near the edge was often only half the measured."}, "notes": ["r²SCAN misplaces the f levels of La, so the transitions from or to them are unreliable.", "The onsets share the error of HSE06's gap. In our tests on 150 semiconductors to which it gave 1 to 4 eV, HSE06 missed the measured gap by 0.3 eV on average, and was up to about 1 eV too narrow in ionic ones."], "caution": "Some of these results are doubtful; see the notes after them.", "structure": {"cell": {"a": 3.935, "c": 5.813}, "sites": [["La", "1a", 0, 0, 0], ["Ta", "1b", 0.5, 0.5, 0.3457], ["N", "2c", 0.5, 0, 0.2474], ["S", "1b", 0.5, 0.5, 0.7517]], "relaxed_in": "r²SCAN", "starting_structure": "a calculated one from the Alexandria database"}, "values": {"refractive_index_at_long_wavelengths": 2.77, "electronic_permittivity": 7.66, "refractive_index_at_589_nm": 3.09, "refractive_index_at_589_nm_by_polarisation": {"across c": 3.23, "along c": 2.81}, "birefringence_at_long_wavelengths": 0.216, "birefringence_at_589_nm": 0.422, "abbe_number": null, "onset_of_direct_absorption_at_1_per_μm_eV": 2.29, "onset_above_band_gap_eV": 0.67, "onset_of_direct_absorption_at_10_per_μm_eV": 2.86, "direct_absorption_at_589_nm_per_μm": 0.4, "efficiency_of_an_ideal_solar_cell_0.5_μm_thick_by_direct_absorption_percent": 13.8}, "ground_state": {"method": "r²SCAN", "program": "dft", "energy_above_hull_meV_per_atom": 124, "magnetic_order": "none"}, "notes_on_the_results": {"notes": ["Every transition is moved up by 0.54 eV, which makes the least direct gap 1.62 eV, as in HSE06. That is also its band gap.", "The transition across r²SCAN's least direct gap, at M, is forbidden or nearly so: its Kane energy 2|p|²/m is under 0.01 eV. No transition at that point up to 3.0 eV higher has a mean Kane energy of 1 eV.", "Direct absorption that is under 1 per μm, but can still matter in a thick piece, begins at the least direct gap of 1.62 eV.", "Some polarisation reaches 1 per μm at 2.27 eV, and at 2.92 eV all of them do, a spread of 0.65 eV. By axis, it is first reached at 2.27 eV across c and 2.92 eV along c.", "Up to 9 eV, the mean ε₂, smoothed by 0.1 eV, has peaks of 9.6 at 3.5 eV, 10 at 4.7 eV, 9.8 at 5.8 eV and 7.0 at 8.4 eV.", "Light of 589 nm lies above the direct gap, so the index there is the real part of a complex one, which we haven't tested and which can change fast with the wavelength. The mean index rises by 0.3017 from 656 to 486 nm, for an Abbe number of 7.0, which doesn't count, since the crystal absorbs at or near those wavelengths.", "Sunlight (AM1.5G) offers 24.8 mA/cm² above the band gap of 1.62 eV, of which a film 500 nm thick on a mirror, with no reflection at its front, absorbs 11.5. With only the radiative loss of a perfect absorber with that gap, a film's efficiency would be 13.8%.", "The remaining notes are on the crystal's structure and ground state.", "At its size, the gap in r²SCAN is typically 20 to 40% too narrow, by our tests, and can be under half the real one."]}, "run_times": {"this_property": ["HSE06 single point with band energies (5 atoms, 245 k-points, bands at 4 k-points): 16 s on 16 vCPUs (AMD EPYC).", "r²SCAN single point with independent-particle optics (5 atoms, 245 k-points, 56 bands, k·p interpolation between the k-points): 26 s on 4 vCPUs (AMD EPYC).", "r²SCAN single point with independent-particle optics (5 atoms, 245 k-points, 1 k-point for the optics, 25 empty bands): 8 s on 4 vCPUs (AMD EPYC).", "Together these used 6.5 vCPU-minutes."]}}